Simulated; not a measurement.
{"series": "Fe through openings in monolayer 1H-NbS₂", "what_changes": "the opening", "about": "These values are gathered from the members' own records, and the series may have further members that aren't given here. A pair of members is compared in the methods that have both. The methods disagree on it if two put it in opposite orders, each by more than any stated margin, and it's otherwise too close to tell if one is within that margin. Signs are counted likewise. A percentage is null where the mean size is within the margin. Agreement between methods doesn't show that they're right.", "quantities": [{"quantity": "the barrier for one neutral atom to pass through, from where it lands on the upper face (0 where it falls into the opening; a low one can hide a deep trap, as it leaves out the energy to get away), in eV", "methods_and_checks": ["Plane-wave PAW DFT in our DFT code, on a neutral, free-standing sheet. r²SCAN+rVV10 (in TaS₂ and NbS₂, rev-vdW-DF2) relaxed the minima and paths, which the learned potential PET-MAD-S 1.6 proposed, and the other functionals are single points at its structures. The barriers are unchecked, as we found no measured one for a metal's passage through a known opening. Against related measurements, mostly on supported sheets or bulk crystals, r²SCAN+rVV10 missed two of our marks. Taking a top under the free atom's energy plus 0.3 eV as passable, it gave 4 of 5 reported outcomes (3 of them inferred with DFT's help), but not the only one that was blocked, Au at bilayer silica. For K on graphene it gave a binding 46% (0.46 eV) stronger, and a height just over 7% lower, than those on graphite, against marks of 25% and 7%. It met our marks on 6 bond lengths in graphene's holes (1.2% off on average; 4 are EXAFS fits of N-doped carbon powders) and on adatoms' sites and magnetism (5 of 6 right, but not Co's site). The search can miss a lower path or minimum. A second one, with other random starts and twice the effort, moved 5 of 58 random cases' barriers by over 0.1 eV: one down by 0.4 eV (53%), and four up by 8 to 14%. Another learned potential led DFT to a barrier over 0.1 eV lower in 2 of 27 (by 4 to 5%), and to such a deeper minimum in 1 of 28 (by 7% of its binding). Cells about twice as large moved 10 barriers by 0.05 eV on average (1.5% of their mean, but 45% of the smallest), and their binding energies by up to 7%, though the cases that depend most on the k-mesh weren't among them. In 4 cases VASP, on the same structures, differed by up to 0.02 eV in the barrier (at most 8%) and up to 0.13 eV in the binding energy (29% of that one)."], "members": [{"member": "no defect", "note": "In rev-vdW-DF2 the cell's moment is 5 μB at the upper landing and 1 at the top, so the barrier assumes that the spin changes freely on the way.", "rev-vdW-DF2": 2.32, "r²SCAN+rVV10": 2.98, "RPBE": 2.58}, {"member": "one S vacancy in the upper face", "note": "A trap lies on the path, out of which the atom has to climb about 1.5 eV in rev-vdW-DF2, more than the barrier from above. In rev-vdW-DF2 the cell's moment is 3 μB at the upper landing and 0 at the top, so the barrier assumes that the spin changes freely on the way.", "rev-vdW-DF2": 1.27, "r²SCAN+rVV10": 1.99, "RPBE": 1.66}, {"member": "two S vacancies, one in each face and as close as they can be", "note": "In rev-vdW-DF2 the cell's moment is 0 μB at the upper landing and 1 at the top, so the barrier assumes that the spin changes freely on the way.", "rev-vdW-DF2": 1.64, "r²SCAN+rVV10": 1.54, "RPBE": 1.74}], "agreement": {"margin": 0.1, "all methods": {"on_each_member's_sign": {"agree": 3, "disagree": 0}, "on_each_pair's_order": {"agree": 2, "disagree": 1}}, "r²SCAN+rVV10 against rev-vdW-DF2": {"on_each_member's_sign": {"agree": 3, "disagree": 0}, "on_each_pair's_order": {"agree": 2, "disagree": 1}, "mean_difference": 0.427, "mean_absolute_difference_as_percent_of_the_mean_size": 28.3, "mean_absolute_difference_in_changes_between_members_as_percent_of_their_mean_size": 78.1}, "RPBE against rev-vdW-DF2": {"on_each_member's_sign": {"agree": 3, "disagree": 0}, "on_each_pair's_order": {"agree": 2, "disagree": 0, "too_close_to_tell": 1}, "mean_difference": 0.25, "mean_absolute_difference_as_percent_of_the_mean_size": 14.3, "mean_absolute_difference_in_changes_between_members_as_percent_of_their_mean_size": 27.6}}}, {"quantity": "the atom's binding energy in the deepest minimum that was found at the opening with the sheet's atoms in their places, from the free atom (positive where it binds), in eV", "methods_and_checks": ["Plane-wave PAW DFT in our DFT code, on a neutral, free-standing sheet. r²SCAN+rVV10 (in TaS₂ and NbS₂, rev-vdW-DF2) relaxed the minima and paths, which the learned potential PET-MAD-S 1.6 proposed, and the other functionals are single points at its structures. The barriers are unchecked, as we found no measured one for a metal's passage through a known opening. Against related measurements, mostly on supported sheets or bulk crystals, r²SCAN+rVV10 missed two of our marks. Taking a top under the free atom's energy plus 0.3 eV as passable, it gave 4 of 5 reported outcomes (3 of them inferred with DFT's help), but not the only one that was blocked, Au at bilayer silica. For K on graphene it gave a binding 46% (0.46 eV) stronger, and a height just over 7% lower, than those on graphite, against marks of 25% and 7%. It met our marks on 6 bond lengths in graphene's holes (1.2% off on average; 4 are EXAFS fits of N-doped carbon powders) and on adatoms' sites and magnetism (5 of 6 right, but not Co's site). The search can miss a lower path or minimum. A second one, with other random starts and twice the effort, moved 5 of 58 random cases' barriers by over 0.1 eV: one down by 0.4 eV (53%), and four up by 8 to 14%. Another learned potential led DFT to a barrier over 0.1 eV lower in 2 of 27 (by 4 to 5%), and to such a deeper minimum in 1 of 28 (by 7% of its binding). Cells about twice as large moved 10 barriers by 0.05 eV on average (1.5% of their mean, but 45% of the smallest), and their binding energies by up to 7%, though the cases that depend most on the k-mesh weren't among them. In 4 cases VASP, on the same structures, differed by up to 0.02 eV in the barrier (at most 8%) and up to 0.13 eV in the binding energy (29% of that one)."], "members": [{"member": "no defect", "rev-vdW-DF2": 4.71, "r²SCAN+rVV10": 4.32, "RPBE": 3.93}, {"member": "one S vacancy in the upper face", "rev-vdW-DF2": 4.34, "r²SCAN+rVV10": 4.21, "RPBE": 3.6}, {"member": "two S vacancies, one in each face and as close as they can be", "rev-vdW-DF2": 4.7, "r²SCAN+rVV10": 3.87, "RPBE": 3.68}], "agreement": {"margin": 0.1, "all methods": {"on_each_member's_sign": {"agree": 3, "disagree": 0}, "on_each_pair's_order": {"agree": 1, "disagree": 1, "too_close_to_tell": 1}}, "r²SCAN+rVV10 against rev-vdW-DF2": {"on_each_member's_sign": {"agree": 3, "disagree": 0}, "on_each_pair's_order": {"agree": 1, "disagree": 1, "too_close_to_tell": 1}, "mean_difference": -0.45, "mean_absolute_difference_as_percent_of_the_mean_size": 9.8, "mean_absolute_difference_in_changes_between_members_as_percent_of_their_mean_size": 189.2}, "RPBE against rev-vdW-DF2": {"on_each_member's_sign": {"agree": 3, "disagree": 0}, "on_each_pair's_order": {"agree": 1, "disagree": 0, "too_close_to_tell": 2}, "mean_difference": -0.847, "mean_absolute_difference_as_percent_of_the_mean_size": 18.5, "mean_absolute_difference_in_changes_between_members_as_percent_of_their_mean_size": 75.7}}}]}